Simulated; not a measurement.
{"formula": "Ag3Al5", "space_group": "Cm", "property": "orbital make-up of the electronic states", "method": {"name": "r²SCAN, with Löwdin's projections of the states", "program": "our DFT code", "known_error": "In our tests on 61 crystals, our DFT code and VASP agreed within 0.05 eV on a centre and 1 point on a share nine times in ten, but another choice of orbitals often changes a share by 10 to 60% of itself, and typically moves a centre by 0.1 eV, or by 0.3 for an early metal's d and 0.7 for a metal's p."}, "notes": ["Our DFT code projects the states on free atoms' orbitals, made orthogonal by Löwdin's method, and our own script averages over energy, so counts and shares are approximate.", "A shell's centre is the mean energy of the middle 80% of its filled states, over all its element's atoms, and its marks are the means around their 10% and 90% points. Its count includes its share of the bonds, so a formally empty shell has one too.", "Energies are from the Fermi level, and states are counted down to −12 eV, or −17 for Al 3p. A shell may have gaps between its marks, so its centre is a mean and needn't be a level. Weight in a distant band can pull a mark far out, and the centre too.", "Densities of states are of both spins, and are converged to about 5%, except beside narrow peaks and in dips. Those at the Fermi level are averaged over about 0.1 eV, so beside a steep edge they take in its tail."], "caution": "Some of these results are doubtful; see the notes after them.", "structure": {"cell": {"a": 17.988, "b": 2.91, "c": 5.014, "beta": 95.4}, "sites": [["Ag", "2a", 0, 0, 0], ["Ag", "2a", 0.1317, 0, 0.3798], ["Ag", "2a", 0.4973, 0, 0.5025], ["Al", "2a", 0.2519, 0, 0.7537], ["Al", "2a", 0.3767, 0, 0.1267], ["Al", "2a", 0.6244, 0, 0.8729], ["Al", "2a", 0.752, 0, 0.2471], ["Al", "2a", 0.8756, 0, 0.626]], "relaxed_in": "r²SCAN", "starting_structure": "a calculated one from the Alexandria database"}, "values": {"filled_shells": {"Ag 4d": {"electrons_per_atom": 9.8, "centre_eV": -5.69, "lower_mark_eV": -6.9, "upper_mark_eV": -4.2}, "Al 3p": {"electrons_per_atom": 2.2, "centre_eV": -4.29, "lower_mark_eV": -8.5, "upper_mark_eV": -0.8}}, "states_at_the_fermi_level_per_eV_per_atom": 0.22, "mean_states_per_eV_per_atom_in_ranges_from_the_fermi_level": {"−1.5 to 0 eV": 0.31, "−0.3 to 0 eV": 0.24, "0 to 0.3 eV": 0.24, "0 to 1.5 eV": 0.31}, "shares_at_the_fermi_level_percent": {"Al 3p": 53, "Ag 4d": 6, "the rest": 41}, "states_at_the_fermi_level_per_eV_per_atom_of_its_element": {"Ag 4d": 0.035, "Al 3p": 0.19}}, "ground_state": {"method": "r²SCAN", "program": "our DFT code", "energy_above_hull_meV_per_atom": 11, "magnetic_order": "none"}, "notes_on_the_results": {"notes": ["Within 1.5 eV of the Fermi level the density of states, per eV and atom and averaged over about 0.1 eV, is highest (0.37) at the upper end of that range. Within 1.5 eV of the Fermi level it is lowest (0.21) at −0.05 eV.", "The rest of the states lies in shells that aren't named, such as most elements' outer s, or in no orbital, as between the atoms. At the Fermi level it is so large that the named shells are a poor description. Most metals' empty p shells aren't projected on, so their neighbours' counts and shares take in part of that weight."]}, "run_times": {"this_property": ["Our DFT code, r²SCAN single point with density of states (8 atoms, 1,008 k-points, 6,877-point k-mesh for the density of states): 79 s on 16 vCPUs (AMD EPYC)."]}}